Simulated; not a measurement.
{"formula": "Sc3Pd", "space_group": "Immm", "property": "orbital make-up of the electronic states", "method": {"name": "r²SCAN, with Löwdin's projections of the states", "program": "our DFT code", "known_error": "In our tests on 61 crystals, our DFT code and VASP agreed within 0.05 eV on a centre and 1 point on a share nine times in ten, but another choice of orbitals often changes a share by 10 to 60% of itself, and typically moves a centre by 0.1 eV, or by 0.3 for an early metal's d and 0.7 for a metal's p."}, "notes": ["Our DFT code projects the states on free atoms' orbitals, made orthogonal by Löwdin's method, and our own script averages over energy, so counts and shares are approximate.", "A shell's centre is the mean energy of the middle 80% of its filled states, over all its element's atoms, and its marks are the means around their 10% and 90% points. Its count includes its share of the bonds, so a formally empty shell has one too.", "Energies are from the Fermi level, and states are counted down to −12 eV, or −17 for Sc 3d. A shell may have gaps between its marks, so its centre is a mean and needn't be a level. Weight in a distant band can pull a mark far out, and the centre too.", "Densities of states are of both spins, and are converged to about 5%, except beside narrow peaks and in dips. Those at the Fermi level are averaged over about 0.1 eV, so beside a steep edge they take in its tail.", "The rest of the states lies in shells that aren't named, such as most elements' outer s, or in no orbital, as between the atoms. Most metals' empty p shells aren't projected on, so their neighbours' counts and shares take in part of that weight.", "The d shell of Sc is wide enough to take in part of the neighbours' states, so its weight in the filled states and at the Fermi level can be too high."], "caution": "The crystal's structure or ground state is in some doubt; see the notes after the results.", "values": {"filled_shells": {"Sc 3d": {"electrons_per_atom": 1.8, "centre_eV": -1.26, "lower_mark_eV": -3.8, "upper_mark_eV": -0.2}, "Pd 4d": {"electrons_per_atom": 9.3, "centre_eV": -3.78, "lower_mark_eV": -4.3, "upper_mark_eV": -3.1}}, "states_at_the_fermi_level_per_eV_per_atom": 1.09, "mean_states_per_eV_per_atom_in_ranges_from_the_fermi_level": {"−1.5 to 0 eV": 0.81, "−0.3 to 0 eV": 1.03, "0 to 0.3 eV": 0.95, "0 to 1.5 eV": 1.27}, "shares_at_the_fermi_level_percent": {"Sc 3d": 74, "Pd 4d": 4, "the rest": 22}, "states_at_the_fermi_level_per_eV_per_atom_of_its_element": {"Sc 3d": 1.07, "Pd 4d": 0.18}}, "structure": {"cell": {"a": 3.44, "b": 4.887, "c": 10.04}, "sites": [["Sc", "2a", 0, 0, 0], ["Sc", "4j", 0.5, 0, 0.2899], ["Pd", "2c", 0.5, 0.5, 0]], "relaxed_in": "r²SCAN", "starting_structure": "a calculated one from the Alexandria database"}, "ground_state": {"method": "r²SCAN", "program": "our DFT code", "energy_above_hull_meV_per_atom": 57, "magnetic_order": "none"}, "notes_on_the_results": {"notes": ["Within 1.5 eV of the Fermi level the density of states, per eV and atom and averaged over about 0.1 eV, is highest (2.05) at +0.85 eV. It stays above half of that from +0.58 to +1.33 eV. Within 1.5 eV of the Fermi level it is lowest (0.47) at −1.35 eV.", "The remaining notes are on the crystal's structure and ground state.", "Another structure of this formula, one built by analogy with a form of Y₃Pd, in space group Pnma, lies 21 meV per atom below the crystal."]}, "run_times": {"this_property": ["Our DFT code, r²SCAN single point with density of states (4 atoms, 11×11×11 k-mesh, 20×20×20 k-mesh for the density of states): 10 s on 16 vCPUs (AMD EPYC)."]}}